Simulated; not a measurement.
{"formula": "Ta4NbB6", "space_group": "Cmmm", "property": "optical response and colour of a metal", "method": {"name": "r²SCAN", "program": "dft", "known_error": "In our tests on 21 metals, its reflectance near 633 nm missed the measured one by 4 percentage points in the median, but by 19 to 28 in copper, TiN and AuAl₂, and in an earlier test by 38 in VN."}, "notes": ["The spectrum is that of independent particles, without local fields or spin–orbit coupling. The free electrons' damping isn't calculated, but taken as 0.1 eV. The transitions between bands are smeared by 0.1 eV, and their lifetimes, which would smooth peaks and dips, are left out.", "A reflectance is a flat surface's at normal incidence, and the colour is that of its mirror reflection in daylight. They and ε are means over polarisations. The film is free-standing and has that mean ε, and the sunlight is AM1.5G. The sphere is far smaller than the wavelength, and a value for a range is a mean over photon energy.", "The lowest plasmon is taken as the first energy at which ε₁ rises through zero with an ε₂ under 2, or under 5 if that zero is sharp. The strongest peak of energy loss can lie far higher. Over 8 eV ε₁ often grazes zero, so the plasmon can be many eV wide, and another zero could have counted. Its energy hasn't been tested against measurement."], "values": {"unscreened_plasma_energy_of_free_electrons_eV": 5.19, "least_unscreened_plasma_energy_over_polarisations_eV": 4.91, "polarisation_of_plasmon_and_onset": "none, as they are those of the mean ε", "lowest_plasmon_eV": 23.6, "interband_onset_eV": null, "reflectance_percent": {"450 nm": 47, "550 nm": 52, "633 nm": 56, "650 nm": 57}, "permittivity_at_633_nm": {"ε1": -1.5, "ε2": 21}, "interband_ε2": {"0.5 eV": 69, "0.75 eV": 49, "1 eV": 34, "1.25 eV": 28, "1.5 eV": 24, "2 eV": 20, "3 eV": 14, "5 eV": 12}, "plasmonic_quality_−ε1/ε2_at_633_nm": 0.07, "colour_CIELAB": {"L*": 78, "a*": 0, "b*": 5, "C*": 5}, "sunlight_absorbed_by_an_opaque_piece_percent": 40, "daylight_through_a_10_nm_film_percent": 24, "width_of_hyperbolic_range_eV": 0.0, "absorption_of_a_small_sphere_in_water_um2_per_um3": {"400 to 700 nm": 15, "700 to 1350 nm": 5.1}, "mean_interband_ε2_from_800_to_2500_nm": 38}, "structure": {"cell": {"a": 3.144, "b": 22.674, "c": 3.294}, "sites": [["Ta", "4i", 0, 0.3855, 0], ["Ta", "4j", 0, 0.1944, 0.5], ["Nb", "2a", 0, 0, 0], ["B", "4i", 0, 0.2734, 0], ["B", "4j", 0, 0.0828, 0.5], ["B", "4j", 0, 0.4602, 0.5]], "relaxed_in": "r²SCAN", "starting_structure": "a calculated one, made by putting other elements into a structure from the Materials Project or the Crystallography Open Database and relaxing it with the learned potential PET-OMat"}, "ground_state": {"method": "r²SCAN", "program": "dft", "energy_above_hull_meV_per_atom": 0, "magnetic_order": "none"}, "notes_on_the_results": {"notes": ["The free electrons' plasma energy is 5.19 eV (5.4 along a, 5.2 along b and 4.9 along c). The mean ε₁ first rises through zero at 2.23 eV, but with an ε₂ of 19 that is too damped to count as a plasmon. The lowest zero that is sharp, or has little loss, is the plasmon at 23.60 eV.", "The mean ε₂ of the transitions between bands is already over 1 at 0.3 eV, the lowest energy that is looked at, so no onset is given. A clear window, in which it stays under 1 just above the plasmon, is looked for only where the plasmon lies under 5 eV.", "At 633 nm, by axis, ε is −5.4 + 18i along a, −0.25 + 24i along b and 1.2 + 21i along c. Depending on the polarisation, it reflects 59% along a, 57% along b and 53% along c, a contrast of 5 points by the unrounded values.", "The absorption of a small sphere of it in water has no strong, clear peak between 0.5 and 5 eV, but rises to 40 μm² per μm³ by 5 eV. The sphere's plasmon needs ε₁ near −3.5 and a small ε₂.", "From 6.07 eV to 7.42 eV, ε₁ is negative for one polarisation and positive for another, and that is the widest of several such stretches. But to count as hyperbolic it has to be larger in size than ε₂ in both, and no such range is 0.05 eV wide. Within that stretch it comes nearest at 6.60 eV, where ε is 1.8 + 9.6i along a, 0.86 + 9.1i along b and −1.9 + 9.9i along c."]}, "run_times": {"this_property": ["r²SCAN single point with independent-particle optics (11 atoms, 630 k-points, 65 empty bands): 32 min on 4 vCPUs (AMD EPYC)."]}}